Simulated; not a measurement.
{"formula": "LaAgIn6", "space_group": "Cmmm", "property": "optical response and colour of a metal", "method": {"name": "r²SCAN", "program": "dft", "known_error": "In our tests on 21 metals, its reflectance near 633 nm missed the measured one by 4 percentage points in the median, but by 19 to 28 in copper, TiN and AuAl₂, and in an earlier test by 38 in VN."}, "notes": ["The spectrum is that of independent particles, without local fields or spin–orbit coupling. The free electrons' damping isn't calculated, but taken as 0.1 eV. The transitions between bands are smeared by 0.1 eV, and their lifetimes, which would smooth peaks and dips, are left out.", "A reflectance is a flat surface's at normal incidence, and the colour is that of its mirror reflection in daylight. They and ε are means over polarisations. The film is free-standing and has that mean ε, and the sunlight is AM1.5G. The sphere is far smaller than the wavelength, and a value for a range is a mean over photon energy.", "r²SCAN misplaces the f levels of La, so the transitions from or to them are unreliable.", "The lowest plasmon is taken as the first energy at which ε₁ rises through zero with an ε₂ under 2, or under 5 if that zero is sharp. The strongest peak of energy loss can lie far higher. Over 8 eV ε₁ often grazes zero, so the plasmon can be many eV wide, and another zero could have counted. Its energy hasn't been tested against measurement."], "values": {"unscreened_plasma_energy_of_free_electrons_eV": 4.83, "least_unscreened_plasma_energy_over_polarisations_eV": 4.49, "polarisation_of_plasmon_and_onset": "none, as they are those of the mean ε", "lowest_plasmon_eV": 11.17, "interband_onset_eV": null, "reflectance_percent": {"450 nm": 74, "550 nm": 76, "633 nm": 78, "650 nm": 78}, "permittivity_at_633_nm": {"ε1": -24, "ε2": 22}, "interband_ε2": {"0.5 eV": 129, "0.75 eV": 101, "1 eV": 66, "1.25 eV": 46, "1.5 eV": 44, "2 eV": 21, "3 eV": 8.6, "5 eV": 3.9}, "plasmonic_quality_−ε1/ε2_at_633_nm": 1.1, "colour_CIELAB": {"L*": 90, "a*": -1, "b*": 2, "C*": 2}, "sunlight_absorbed_by_an_opaque_piece_percent": 23, "daylight_through_a_10_nm_film_percent": 18, "width_of_hyperbolic_range_eV": 0.0, "absorption_of_a_small_sphere_in_water_um2_per_um3": {"400 to 700 nm": 12, "700 to 1350 nm": 2.4}, "mean_interband_ε2_from_800_to_2500_nm": 73}, "structure": {"cell": {"a": 7.716, "b": 11.065, "c": 4.846}, "sites": [["La", "2a", 0, 0, 0], ["Ag", "2b", 0.5, 0, 0], ["In", "4e", 0.25, 0.25, 0], ["In", "4h", 0.3038, 0, 0.5], ["In", "4j", 0, 0.2158, 0.5]], "relaxed_in": "r²SCAN", "starting_structure": "a calculated one from the Alexandria database"}, "ground_state": {"method": "r²SCAN", "program": "dft", "energy_above_hull_meV_per_atom": 85, "magnetic_order": "none"}, "notes_on_the_results": {"notes": ["The free electrons' plasma energy is 4.83 eV (4.5 along a, 5.0 along b and 5.0 along c). With the transitions between bands, the lowest plasmon lies at 11.17 eV, where the mean ε₁ rises through zero and ε₂, with the free electrons' part, is 0.34.", "The mean ε₂ of the transitions between bands is already over 1 at 0.3 eV, the lowest energy that is looked at, so no onset is given. A clear window, in which it stays under 1 just above the plasmon, is looked for only where the plasmon lies under 5 eV.", "At 633 nm, depending on the polarisation, it reflects 80% along a, 77% along b and 77% along c, a contrast of 3 points.", "The absorption of a small sphere of it in water has no strong, clear peak between 0.5 and 5 eV, but rises to 117 μm² per μm³ by 5 eV. The sphere's plasmon needs ε₁ near −3.5 and a small ε₂."]}, "run_times": {"this_property": ["r²SCAN single point with independent-particle optics (8 atoms, 288 k-points, 144-point k-mesh for the optics, 125 bands, k·p interpolation between the k-points): 51 s on 4 vCPUs (AMD EPYC)."]}}